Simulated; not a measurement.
{"formula": "Sr6PN2Cl3", "space_group": "C2/m", "property": "band gap", "method": {"name": "HSE06, without phonons or spin–orbit coupling, but for the values that name the coupling", "program": "dft", "known_error": "In our tests on 150 semiconductors to which it gave 1 to 4 eV, HSE06 missed the measured gap by 0.3 eV on average, and was up to about 1 eV too narrow in ionic ones."}, "notes": ["Coordinates of k are in the reciprocal axes of the conventional cell."], "values": {"band_gap_eV": 2.58, "gap_type": "direct", "valence_top_at": "zone-boundary point k = (0, 1, 0)", "conduction_bottom_at": "zone-boundary point k = (0, 1, 0)", "least_direct_gap_eV": 2.58, "band_gap_with_spin_orbit_eV": 2.58}, "structure": {"cell": {"a": 7.006, "b": 12.133, "c": 7.427, "beta": 108.49}, "sites": [["Sr", "4i", 0.2971, 0, 0.8004], ["Sr", "8j", 0.2491, 0.1822, 0.1989], ["P", "2a", 0, 0, 0], ["N", "4g", 0, 0.3331, 0], ["Cl", "2d", 0, 0.5, 0.5], ["Cl", "4h", 0, 0.1633, 0.5]], "relaxed_in": "r²SCAN+rVV10", "starting_structure": "a calculated one from the Alexandria database"}, "ground_state": {"method": "r²SCAN+rVV10", "program": "dft", "energy_above_hull_meV_per_atom": 36, "band_gap_eV": 1.96, "magnetic_order": "none"}, "notes_on_the_results": {"notes": ["Spin–orbit coupling doesn't change the gap in r²SCAN on this structure, and so is taken not to change HSE06's."]}, "run_times": {"this_property": ["HSE06 single point with band energies (12 atoms, 36 k-points, bands at 4 k-points): 19 s on 16 vCPUs (AMD EPYC).", "r²SCAN single point, 2 runs (12 atoms): 14 s (32 k-points) and 22 s (135 k-points) on 4 vCPUs (Intel Xeon).", "r²SCAN single point with band energies (12 atoms, 32 k-points, bands at 85 k-points): 13 s on 16 vCPUs (Intel Xeon).", "r²SCAN single point with band energies (12 atoms, 32 k-points, bands at 27 k-points): 18 s on 4 vCPUs (Intel Xeon).", "r²SCAN+SOC single point with band energies (12 atoms, 32 k-points, with a search for the band edges over many further k-points): 20 s on 16 vCPUs (Intel Xeon).", "Together these used 17 vCPU-minutes.", "Of these, the runs added for a study of the band edges with spin–orbit coupling (methods run: r²SCAN, r²SCAN+SOC) used 12 vCPU-minutes.", "A calculation may also rest on runs that weren't added for it."]}}